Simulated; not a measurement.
{"series": "A free film of tetragonal (P4₂/nmc) Hf0.5Zr0.5O2 with (110) faces, at its crystal's own lattice, bare", "what_changes": "the thickness", "about": "These values are gathered from the members' own records, and the series may have further members that aren't given here. A pair of members is compared in the methods that have both. The methods disagree on it if two put it in opposite orders, each by more than any stated margin, and it's otherwise too close to tell if one is within that margin. Signs are counted likewise. A percentage is null where the mean size is within the margin. Agreement between methods doesn't show that they're right.", "quantities": [{"quantity": "the mean surface energy of its two faces, in J/m²", "methods_and_checks": ["Single points, in VASP unless another code is named, on r²SCAN+rVV10 structures that the learned potential PET-MAD searched, at 0 K with static nuclei. One-shot HSE06 is HSE06's energy and levels on r²SCAN+rVV10's orbitals, without self-consistency. r²SCAN+rVV10's bare surface energies, as means over Wulff shapes, against 17 measured on oxides, nearly all by calorimetry on powders: 28% off on average (our mark is 25%), and 7 are too large in size; the changes between them are 79% off (mark 50%), and 37 of 49 go the right way. This missed our marks. The measurements disagree too: monoclinic ZrO2 has 3.45 J/m² by its heat of solution (Radha et al., 2009), and 1.93 by that of adsorbing water (Drazin and Castro, 2015). r²SCAN+rVV10's shifts of the outer atoms, against 18 from diffraction on TiO2, Al2O3, MgO and ZnO: 64% off on average (our mark is 40%), and 12 are too large in size; 16 of 18 have the right sign. This missed our marks. A search with twice the effort, from another seed, found a lower form, by over 0.02 J/m², in 0 of 40 bare films that keep their phase. The largest gain was 0.00 J/m², or 0% of their mean surface energy. The records give the forms so found, but a film with no such start may have missed as much."], "members": [{"member": "2 layers", "note": "It keeps its phase only while its symmetry is held. The lowest form with which it passes our marks differs from those of the like films of HfO2 and ZrO2.", "r²SCAN+rVV10": 3.256, "r²SCAN": 3.015, "PBEsol": 2.894, "LDA": 3.204, "one-shot HSE06": 2.932, "HSE06": 2.924}, {"member": "3 layers", "note": "It has left its phase, as it was cut."}, {"member": "4 layers", "note": "It keeps its phase only while its symmetry is held.", "r²SCAN+rVV10": 2.405, "r²SCAN": 2.136, "PBEsol": 2.066, "LDA": 2.389, "one-shot HSE06": 2.027, "HSE06": 2.024}, {"member": "5 layers", "note": "It has left its phase, as it was cut."}, {"member": "6 layers", "note": "A film that we count as having left this phase is 0.64 J/m² lower in r²SCAN+rVV10. Any faces with which it leaves its phase are passed over, so its faces needn't be those that it has at other thicknesses.", "r²SCAN+rVV10": 2.193, "r²SCAN": 1.92, "PBEsol": 1.862, "LDA": 2.189, "one-shot HSE06": 1.813, "HSE06": 1.811}, {"member": "7 layers", "note": "It has left its phase, as it was cut, and its middle fits the monoclinic (P2₁/c) crystal."}, {"member": "8 layers", "note": "A film that we count as having left this phase is 0.56 J/m² lower in r²SCAN+rVV10. Any faces with which it leaves its phase are passed over, so its faces needn't be those that it has at other thicknesses.", "r²SCAN+rVV10": 2.06, "r²SCAN": 1.763, "PBEsol": 1.727, "LDA": 2.081, "one-shot HSE06": 1.626, "HSE06": 1.626}, {"member": "12 layers", "note": "A film that we count as having left this phase is 0.79 J/m² lower in r²SCAN+rVV10. Any faces with which it leaves its phase are passed over, so its faces needn't be those that it has at other thicknesses.", "r²SCAN+rVV10": 2.015, "r²SCAN": 1.713, "PBEsol": 1.673, "LDA": 2.046, "one-shot HSE06": 1.575}], "agreement": {"margin": 0.02, "all methods": {"on_each_member's_sign": {"agree": 5, "disagree": 0}, "on_each_pair's_order": {"agree": 10, "disagree": 0}}, "r²SCAN against r²SCAN+rVV10": {"on_each_member's_sign": {"agree": 5, "disagree": 0}, "on_each_pair's_order": {"agree": 10, "disagree": 0}, "mean_difference": -0.276, "mean_absolute_difference_as_percent_of_the_mean_size": 11.6, "mean_absolute_difference_in_changes_between_members_as_percent_of_their_mean_size": 5.3}, "PBEsol against r²SCAN+rVV10": {"on_each_member's_sign": {"agree": 5, "disagree": 0}, "on_each_pair's_order": {"agree": 10, "disagree": 0}, "mean_difference": -0.341, "mean_absolute_difference_as_percent_of_the_mean_size": 14.3, "mean_absolute_difference_in_changes_between_members_as_percent_of_their_mean_size": 2.5}, "LDA against r²SCAN+rVV10": {"on_each_member's_sign": {"agree": 5, "disagree": 0}, "on_each_pair's_order": {"agree": 10, "disagree": 0}, "mean_difference": -0.004, "mean_absolute_difference_as_percent_of_the_mean_size": 1.0, "mean_absolute_difference_in_changes_between_members_as_percent_of_their_mean_size": 7.2}, "one-shot HSE06 against r²SCAN+rVV10": {"on_each_member's_sign": {"agree": 5, "disagree": 0}, "on_each_pair's_order": {"agree": 10, "disagree": 0}, "mean_difference": -0.391, "mean_absolute_difference_as_percent_of_the_mean_size": 16.4, "mean_absolute_difference_in_changes_between_members_as_percent_of_their_mean_size": 10.2}, "HSE06 against r²SCAN+rVV10": {"on_each_member's_sign": {"agree": 4, "disagree": 0}, "on_each_pair's_order": {"agree": 6, "disagree": 0}, "mean_difference": -0.382, "mean_absolute_difference_as_percent_of_the_mean_size": 15.4, "mean_absolute_difference_in_changes_between_members_as_percent_of_their_mean_size": 8.1}}}, {"quantity": "the film's energy over the compound's usual crystal, in meV per cation", "methods_and_checks": ["Single points, in VASP unless another code is named, on r²SCAN+rVV10 structures that the learned potential PET-MAD searched, at 0 K with static nuclei. One-shot HSE06 is HSE06's energy and levels on r²SCAN+rVV10's orbitals, without self-consistency. r²SCAN+rVV10's bare surface energies, as means over Wulff shapes, against 17 measured on oxides, nearly all by calorimetry on powders: 28% off on average (our mark is 25%), and 7 are too large in size; the changes between them are 79% off (mark 50%), and 37 of 49 go the right way. This missed our marks. The measurements disagree too: monoclinic ZrO2 has 3.45 J/m² by its heat of solution (Radha et al., 2009), and 1.93 by that of adsorbing water (Drazin and Castro, 2015). r²SCAN+rVV10's shifts of the outer atoms, against 18 from diffraction on TiO2, Al2O3, MgO and ZnO: 64% off on average (our mark is 40%), and 12 are too large in size; 16 of 18 have the right sign. This missed our marks. A search with twice the effort, from another seed, found a lower form, by over 0.02 J/m², in 0 of 40 bare films that keep their phase. The largest gain was 0.00 J/m², or 0% of their mean surface energy. The records give the forms so found, but a film with no such start may have missed as much."], "members": [{"member": "2 layers", "note": "It keeps its phase only while its symmetry is held. The lowest form with which it passes our marks differs from those of the like films of HfO2 and ZrO2.", "r²SCAN+rVV10": 2760.1, "r²SCAN": 2582.0, "PBEsol": 2475.1, "LDA": 2707.4, "one-shot HSE06": 2525.4, "HSE06": 2518.2}, {"member": "3 layers", "note": "It has left its phase, as it was cut.", "r²SCAN+rVV10": 996.2, "r²SCAN": 860.7, "PBEsol": 832.1, "LDA": 986.6, "one-shot HSE06": 777.7, "HSE06": 776.5}, {"member": "4 layers", "note": "It keeps its phase only while its symmetry is held.", "r²SCAN+rVV10": 1079.2, "r²SCAN": 988.1, "PBEsol": 952.2, "LDA": 1062.5, "one-shot HSE06": 955.6, "HSE06": 953.1}, {"member": "5 layers", "note": "It has left its phase, as it was cut.", "r²SCAN+rVV10": 624.1, "r²SCAN": 543.0, "PBEsol": 525.1, "LDA": 613.4, "one-shot HSE06": 499.9, "HSE06": 499.2}, {"member": "6 layers", "note": "A film that we count as having left this phase is 0.64 J/m² lower in r²SCAN+rVV10. Any faces with which it leaves its phase are passed over, so its faces needn't be those that it has at other thicknesses.", "r²SCAN+rVV10": 693.1, "r²SCAN": 637.9, "PBEsol": 614.8, "LDA": 681.8, "one-shot HSE06": 620.5, "HSE06": 618.8}, {"member": "7 layers", "note": "It has left its phase, as it was cut, and its middle fits the monoclinic (P2₁/c) crystal.", "r²SCAN+rVV10": 450.4, "r²SCAN": 392.1, "PBEsol": 377.8, "LDA": 438.4, "one-shot HSE06": 360.0, "HSE06": 359.4}, {"member": "8 layers", "note": "A film that we count as having left this phase is 0.56 J/m² lower in r²SCAN+rVV10. Any faces with which it leaves its phase are passed over, so its faces needn't be those that it has at other thicknesses.", "r²SCAN+rVV10": 516.5, "r²SCAN": 474.8, "PBEsol": 460.0, "LDA": 510.5, "one-shot HSE06": 458.6, "HSE06": 457.5}, {"member": "12 layers", "note": "A film that we count as having left this phase is 0.79 J/m² lower in r²SCAN+rVV10. Any faces with which it leaves its phase are passed over, so its faces needn't be those that it has at other thicknesses.", "r²SCAN+rVV10": 369.7, "r²SCAN": 347.8, "PBEsol": 334.9, "LDA": 363.8, "one-shot HSE06": 340.7}], "agreement": {"margin": 3.0, "all methods": {"on_each_member's_sign": {"agree": 8, "disagree": 0}, "on_each_pair's_order": {"agree": 28, "disagree": 0}}, "r²SCAN against r²SCAN+rVV10": {"on_each_member's_sign": {"agree": 8, "disagree": 0}, "on_each_pair's_order": {"agree": 28, "disagree": 0}, "mean_difference": -82.9, "mean_absolute_difference_as_percent_of_the_mean_size": 8.9, "mean_absolute_difference_in_changes_between_members_as_percent_of_their_mean_size": 7.9}, "PBEsol against r²SCAN+rVV10": {"on_each_member's_sign": {"agree": 8, "disagree": 0}, "on_each_pair's_order": {"agree": 28, "disagree": 0}, "mean_difference": -115.0, "mean_absolute_difference_as_percent_of_the_mean_size": 12.2, "mean_absolute_difference_in_changes_between_members_as_percent_of_their_mean_size": 11.6}, "LDA against r²SCAN+rVV10": {"on_each_member's_sign": {"agree": 8, "disagree": 0}, "on_each_pair's_order": {"agree": 28, "disagree": 0}, "mean_difference": -15.6, "mean_absolute_difference_as_percent_of_the_mean_size": 1.7, "mean_absolute_difference_in_changes_between_members_as_percent_of_their_mean_size": 1.8}, "one-shot HSE06 against r²SCAN+rVV10": {"on_each_member's_sign": {"agree": 8, "disagree": 0}, "on_each_pair's_order": {"agree": 28, "disagree": 0}, "mean_difference": -119.0, "mean_absolute_difference_as_percent_of_the_mean_size": 12.7, "mean_absolute_difference_in_changes_between_members_as_percent_of_their_mean_size": 11.4}, "HSE06 against r²SCAN+rVV10": {"on_each_member's_sign": {"agree": 7, "disagree": 0}, "on_each_pair's_order": {"agree": 21, "disagree": 0}, "mean_difference": -134.0, "mean_absolute_difference_as_percent_of_the_mean_size": 13.2, "mean_absolute_difference_in_changes_between_members_as_percent_of_their_mean_size": 10.4}}}, {"quantity": "the film's gap, in eV", "methods_and_checks": ["Single points, in VASP unless another code is named, on r²SCAN+rVV10 structures that the learned potential PET-MAD searched, at 0 K with static nuclei. One-shot HSE06 is HSE06's energy and levels on r²SCAN+rVV10's orbitals, without self-consistency. The crystals' ionisation energies in HSE06, one-shot or self-consistent, against 9 from photoemission on oxides and GaN: 7% off on average (our mark is 10%), and 3 are too large in size; the changes between them are 71% off (mark 50%), and 24 of 27 go the right way. This missed our marks. A search with twice the effort, from another seed, found a lower form, by over 0.02 J/m², in 0 of 40 bare films that keep their phase. The largest gain was 0.00 J/m², or 0% of their mean surface energy. The records give the forms so found, but a film with no such start may have missed as much. One-shot gaps are wider than self-consistent ones by 10% in TiO2, 32% in CeO2, and within 5% of them in our other compounds that had both."], "members": [{"member": "2 layers", "note": "It keeps its phase only while its symmetry is held. The lowest form with which it passes our marks differs from those of the like films of HfO2 and ZrO2.", "r²SCAN+rVV10": 1.51, "one-shot HSE06": 2.65, "HSE06": 2.52}, {"member": "3 layers", "note": "It has left its phase, as it was cut.", "r²SCAN+rVV10": 4.37, "one-shot HSE06": 5.61, "HSE06": 5.49}, {"member": "4 layers", "note": "It keeps its phase only while its symmetry is held.", "r²SCAN+rVV10": 3.51, "one-shot HSE06": 4.74, "HSE06": 4.6}, {"member": "5 layers", "note": "It has left its phase, as it was cut.", "r²SCAN+rVV10": 4.05, "one-shot HSE06": 5.26, "HSE06": 5.15}, {"member": "6 layers", "note": "A film that we count as having left this phase is 0.64 J/m² lower in r²SCAN+rVV10. Any faces with which it leaves its phase are passed over, so its faces needn't be those that it has at other thicknesses.", "r²SCAN+rVV10": 3.77, "one-shot HSE06": 5.01, "HSE06": 4.89}, {"member": "7 layers", "note": "It has left its phase, as it was cut, and its middle fits the monoclinic (P2₁/c) crystal.", "r²SCAN+rVV10": 4.04, "one-shot HSE06": 5.25, "HSE06": 5.13}, {"member": "8 layers", "note": "A film that we count as having left this phase is 0.56 J/m² lower in r²SCAN+rVV10. Any faces with which it leaves its phase are passed over, so its faces needn't be those that it has at other thicknesses.", "r²SCAN+rVV10": 3.98, "one-shot HSE06": 5.21, "HSE06": 5.09}, {"member": "12 layers", "note": "A film that we count as having left this phase is 0.79 J/m² lower in r²SCAN+rVV10. Any faces with which it leaves its phase are passed over, so its faces needn't be those that it has at other thicknesses.", "r²SCAN+rVV10": 3.99, "one-shot HSE06": 5.25}], "agreement": {"margin": 0.05, "all methods": {"on_each_member's_sign": {"agree": 8, "disagree": 0}, "on_each_pair's_order": {"agree": 22, "disagree": 0, "too_close_to_tell": 6}}, "one-shot HSE06 against r²SCAN+rVV10": {"on_each_member's_sign": {"agree": 8, "disagree": 0}, "on_each_pair's_order": {"agree": 22, "disagree": 0, "too_close_to_tell": 6}, "mean_difference": 1.22, "mean_absolute_difference_as_percent_of_the_mean_size": 33.4, "mean_absolute_difference_in_changes_between_members_as_percent_of_their_mean_size": 4.6}, "HSE06 against r²SCAN+rVV10": {"on_each_member's_sign": {"agree": 7, "disagree": 0}, "on_each_pair's_order": {"agree": 19, "disagree": 0, "too_close_to_tell": 2}, "mean_difference": 1.09, "mean_absolute_difference_as_percent_of_the_mean_size": 30.3, "mean_absolute_difference_in_changes_between_members_as_percent_of_their_mean_size": 4.1}}}, {"quantity": "the crystal's ionisation energy through the film's faces, as their mean, in eV", "methods_and_checks": ["Single points, in VASP unless another code is named, on r²SCAN+rVV10 structures that the learned potential PET-MAD searched, at 0 K with static nuclei. One-shot HSE06 is HSE06's energy and levels on r²SCAN+rVV10's orbitals, without self-consistency. The crystals' ionisation energies in HSE06, one-shot or self-consistent, against 9 from photoemission on oxides and GaN: 7% off on average (our mark is 10%), and 3 are too large in size; the changes between them are 71% off (mark 50%), and 24 of 27 go the right way. This missed our marks. A search with twice the effort, from another seed, found a lower form, by over 0.02 J/m², in 0 of 40 bare films that keep their phase. The largest gain was 0.00 J/m², or 0% of their mean surface energy. The records give the forms so found, but a film with no such start may have missed as much. One-shot gaps are wider than self-consistent ones by 10% in TiO2, 32% in CeO2, and within 5% of them in our other compounds that had both."], "members": [{"member": "2 layers", "note": "It keeps its phase only while its symmetry is held. The lowest form with which it passes our marks differs from those of the like films of HfO2 and ZrO2.", "r²SCAN+rVV10": 8.74, "one-shot HSE06": 9.45, "HSE06": 9.5}, {"member": "3 layers", "note": "It has left its phase, as it was cut."}, {"member": "4 layers", "note": "It keeps its phase only while its symmetry is held.", "r²SCAN+rVV10": 8.32, "one-shot HSE06": 9.03, "HSE06": 9.05}, {"member": "5 layers", "note": "It has left its phase, as it was cut."}, {"member": "6 layers", "note": "A film that we count as having left this phase is 0.64 J/m² lower in r²SCAN+rVV10. Any faces with which it leaves its phase are passed over, so its faces needn't be those that it has at other thicknesses.", "r²SCAN+rVV10": 8.17, "one-shot HSE06": 8.87, "HSE06": 8.89}, {"member": "7 layers", "note": "It has left its phase, as it was cut, and its middle fits the monoclinic (P2₁/c) crystal."}, {"member": "8 layers", "note": "A film that we count as having left this phase is 0.56 J/m² lower in r²SCAN+rVV10. Any faces with which it leaves its phase are passed over, so its faces needn't be those that it has at other thicknesses.", "r²SCAN+rVV10": 7.99, "one-shot HSE06": 8.7, "HSE06": 8.69}, {"member": "12 layers", "note": "A film that we count as having left this phase is 0.79 J/m² lower in r²SCAN+rVV10. Any faces with which it leaves its phase are passed over, so its faces needn't be those that it has at other thicknesses.", "r²SCAN+rVV10": 8.14, "one-shot HSE06": 8.85}], "agreement": {"margin": 0.05, "all methods": {"on_each_member's_sign": {"agree": 5, "disagree": 0}, "on_each_pair's_order": {"agree": 9, "disagree": 0, "too_close_to_tell": 1}}, "one-shot HSE06 against r²SCAN+rVV10": {"on_each_member's_sign": {"agree": 5, "disagree": 0}, "on_each_pair's_order": {"agree": 9, "disagree": 0, "too_close_to_tell": 1}, "mean_difference": 0.708, "mean_absolute_difference_as_percent_of_the_mean_size": 8.6, "mean_absolute_difference_in_changes_between_members_as_percent_of_their_mean_size": 1.2}, "HSE06 against r²SCAN+rVV10": {"on_each_member's_sign": {"agree": 4, "disagree": 0}, "on_each_pair's_order": {"agree": 6, "disagree": 0}, "mean_difference": 0.728, "mean_absolute_difference_as_percent_of_the_mean_size": 8.8, "mean_absolute_difference_in_changes_between_members_as_percent_of_their_mean_size": 7.9}}}, {"quantity": "the mean surface stress, in N/m", "methods_and_checks": ["Single points, in VASP unless another code is named, on r²SCAN+rVV10 structures that the learned potential PET-MAD searched, at 0 K with static nuclei. One-shot HSE06 is HSE06's energy and levels on r²SCAN+rVV10's orbitals, without self-consistency. It hasn't been checked against measurements. A search with twice the effort, from another seed, found a lower form, by over 0.02 J/m², in 0 of 40 bare films that keep their phase. The largest gain was 0.00 J/m², or 0% of their mean surface energy. The records give the forms so found, but a film with no such start may have missed as much."], "members": [{"member": "2 layers", "note": "It keeps its phase only while its symmetry is held. The lowest form with which it passes our marks differs from those of the like films of HfO2 and ZrO2.", "r²SCAN+rVV10": 4.26}, {"member": "3 layers", "note": "It has left its phase, as it was cut."}, {"member": "4 layers", "note": "It keeps its phase only while its symmetry is held.", "r²SCAN+rVV10": 4.2}, {"member": "5 layers", "note": "It has left its phase, as it was cut."}, {"member": "6 layers", "note": "A film that we count as having left this phase is 0.64 J/m² lower in r²SCAN+rVV10. Any faces with which it leaves its phase are passed over, so its faces needn't be those that it has at other thicknesses.", "r²SCAN+rVV10": 5.21}, {"member": "7 layers", "note": "It has left its phase, as it was cut, and its middle fits the monoclinic (P2₁/c) crystal."}, {"member": "8 layers", "note": "A film that we count as having left this phase is 0.56 J/m² lower in r²SCAN+rVV10. Any faces with which it leaves its phase are passed over, so its faces needn't be those that it has at other thicknesses.", "r²SCAN+rVV10": 3.83}, {"member": "12 layers", "note": "A film that we count as having left this phase is 0.79 J/m² lower in r²SCAN+rVV10. Any faces with which it leaves its phase are passed over, so its faces needn't be those that it has at other thicknesses.", "r²SCAN+rVV10": 5.88}]}]}